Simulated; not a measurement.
{"step": "HN(CH3)2* → N(CH3)2* + H*", "face": "RuAl(110)", "about": "Part of a network of reactions for the thermal atomic layer deposition of RuAl on itself. The slab was cut from the crystal at rev-vdW-DF2's lattice (a = 2.993 Å), and is 6.3 Å thick, with its lowest 50% of atoms held and Al and Ru outermost. In rev-vdW-DF2 its surface energy is 42% above that of the lowest face that was tried, (100), at chemical potentials midway between those of the film's equilibria with its two neighbouring solids. In rev-vdW-DF2's tests of this slab with Cl, CO and an adatom, a finer k-mesh than the energies' moved an energy of adsorption by up to 0.007 eV (0.4%), a wider cell (where the site was the same) by 0.01 eV (0.6%), and more held layers by 0.05 eV (2.7%), where the percentages are of those energies' mean size. The clean slab has no moment in rev-vdW-DF2, but r²SCAN+rVV10 has a magnetic state that is 1 meV an atom lower, which isn't used.", "method": "Plane-wave PAW DFT in our DFT code. rev-vdW-DF2 made the structures and vibrations, from starts that learned potentials proposed, and r²SCAN+rVV10, optB88-vdW and RPBE are single points on those structures. optB88-vdW is close kin to rev-vdW-DF2, so their agreement shows little, and RPBE has no dispersion, so it binds large fragments too weakly. A star marks what is adsorbed. Each fragment is alone in its cell on a clean face, where a film that grows is crowded and rough. Energies are electronic, with no zero-point energy unless they say so. The slab is Al32Ru32, with its lowest 32 atoms held, in a cell of 1.01 nm² by 22.5 Å, with a dipole correction. Its k-mesh is 2×2 shifted for structures and 3×3 for energies, which are extrapolated from a Gaussian smearing of 0.2 eV. Each energy had a search for lower electronic states. rev-vdW-DF2's also tested for a magnet, and the other methods have spin only where it found one. Wavenumbers are with the slab held still, so by the reduced mass the stretch of a bond to one of its atoms is too low, by up to about half where that atom is much the lighter. Reactants and products are each at their lowest found, and apart, from runs that aren't among those timed here. Free molecules and solids were relaxed in rev-vdW-DF2 too, in cells and meshes of their own, and each method has one cutoff for them and the slab. Atoms count as bonded within 1.22 times the sum of their covalent radii plus 0.1 Å, and hollows of different stacking aren't told apart.", "search": "The learned potential PET-MAD began 18 scans and 40 guesses with the bonds half made, and refined the lowest, which it also tried at 24 other places. Another learned potential climbed from 32 copies of the lowest tops. DFT tried 4 of the lowest paths, and a lower one may exist. Moves between sites and conformers are taken to be faster than the step. One calculator jumped between all these structures, which is the likely cause of any warning on its trajectory's energy.", "known_errors": ["Against 15 barriers of small molecules on Ru, Rh, Ir and NiAl, derived from measurements (three are those of functionals that match molecular beams, one of them RPBE), the mean absolute error was 0.41 eV (46% of the mean size) in rev-vdW-DF2, 0.50 (55%) in r²SCAN+rVV10, 0.35 (39%) in optB88-vdW and 0.16 (18%) in RPBE. On average rev-vdW-DF2 put the 7 from the gas 0.56 eV (77%) too low, the 5 splittings on the surface 0.29 eV (31%) too low and the 3 recombinations 0.28 eV (22%) too high. In rev-vdW-DF2, 29 differences between them of over 0.2 eV (0.87 on average) were 58% off, and 86% had the right sign. So rev-vdW-DF2 missed our pass mark (0.2 eV and 25%, with differences under 50% off and 85% right in sign). RPBE met it. Trends between faces are barely tested. No measured case had a halogen, a precursor or a large ligand, or was on Mo or a silicide.", "A random 162 steps were searched again on PET-MAD alone, about three times as hard and from another seed. In rev-vdW-DF2 its top was over 0.1 eV lower (about 14% of a typical barrier) in 24, and that much higher in 11. Only 10 of the lower ones were converged saddles that lead to the products, and those were at most 0.5 eV lower.", "As a test of the program alone, VASP made r²SCAN+rVV10 single points on the same structures for 1099 steps of smaller fragments without spin. Its barriers differed from our DFT code's by a mean 0.004 eV (0.6% of their mean size), and by at most 0.03."], "outcome": "The top is a saddle that was converged on DFT's forces, with a negative curvature along its mode. DFT relaxations from its two sides gave the structures before and after it. Those could stop at 0.05 eV/Å, so either may be a shelf and no true minimum.", "top_above_the_reactants_eV": {"rev-vdW-DF2": 1.07, "r²SCAN+rVV10": 1.17, "optB88-vdW": 1.12, "RPBE": 1.12, "range": "0.10 eV, 9% of their mean size (0.10 eV without RPBE)"}, "top_above_the_free_molecule_eV": {"rev-vdW-DF2": -0.21, "r²SCAN+rVV10": -0.24, "optB88-vdW": -0.18, "RPBE": 0.66, "range": "0.90 eV, 279% of their mean size (0.06 eV without RPBE)", "signs": "differ, but only by RPBE's"}, "reaction_energy_eV": {"rev-vdW-DF2": -0.02, "r²SCAN+rVV10": -0.08, "optB88-vdW": 0.03, "RPBE": 0.27, "range": "0.35 eV, of values near zero (0.11 eV without RPBE)", "signs": "differ, but only by RPBE's"}, "rates": {"about": "By transition-state theory, at kT/h over the highest in free energy of the top and the two sides, with no tunnelling, diffusion or count of equivalent paths. Where two fragments meet, a constant is per site, and is to be multiplied by both coverages. The adsorbate's atoms vibrate harmonically on a rigid slab, with imaginary modes and those under 50 cm⁻¹ raised to that, which understates the entropy of what is loosely bound.", "°C": [200, 300, 400], "forward": {"rev-vdW-DF2_zero_point_change_to_the_top_eV": -0.28, "rev-vdW-DF2_prefactor_over_the_top_at_300_°C_per_s": "1.1e+13", "log10_rate_constant_per_s": {"rev-vdW-DF2": [4.6, 6.1, 7.3], "r²SCAN+rVV10": [3.4, 5.2, 6.5], "optB88-vdW": [4.0, 5.7, 6.9], "RPBE": [4.0, 5.7, 6.9], "range": [1.2, 0.9, 0.8], "range_without_RPBE": [1.2, 0.9, 0.8]}}, "backward": {"rev-vdW-DF2_zero_point_change_to_the_top_eV": -0.07, "rev-vdW-DF2_prefactor_over_the_top_at_300_°C_per_s": "5.9e+13", "log10_rate_constant_per_s": {"rev-vdW-DF2": [2.9, 4.9, 6.3], "r²SCAN+rVV10": [1.0, 3.3, 5.0], "optB88-vdW": [2.8, 4.8, 6.2], "RPBE": [5.4, 6.9, 8.0], "range": [4.4, 3.6, 3.0], "range_without_RPBE": [1.9, 1.6, 1.3]}}, "from_the_gas": {"about": "Of an ideal gas that is trapped at every collision, and then either leaves or takes this step, on 15 sites a nm².", "collisions_per_site_and_s_at_10_Pa": [12000.0, 11000.0, 10000.0], "log10_chance_per_collision": {"rev-vdW-DF2": [-0.2, -0.5, -0.8], "r²SCAN+rVV10": [-0.1, -0.3, -0.6], "optB88-vdW": [-0.3, -0.7, -1.0], "RPBE": [-9.0, -7.9, -7.2], "range": [8.9, 7.6, 6.6], "range_without_RPBE": [0.2, 0.4, 0.4]}}}, "in_rev-vdW-DF2": {"apart": {"HN(CH3)2*": "N to 1 Ru", "N(CH3)2*": "H to 1 Ru; N to 1 Al and 1 Ru", "H*": "H to 2 Ru"}, "along_the_path": {"before": {"eV_against_the_top_on_the_structures_mesh": -1.05, "parting_N5–H6_Å": 1.03, "bonded": "N to 1 Ru"}, "top": {"eV_against_the_top_on_the_structures_mesh": 0.0, "parting_N5–H6_Å": 1.53, "bonded": "N to 1 Ru; H to 1 Ru"}, "after": {"eV_against_the_top_on_the_structures_mesh": -0.55, "parting_N5–H6_Å": 2.43, "bonded": "N to 1 Ru; H to 2 Ru"}}, "at_the_top": {"bonds_to_the_slab_Å": {"N5–Ru(s)": [2.07], "H6–Ru(s)": [1.85]}, "own_bonds_Å": {"C1–N5": 1.46, "N5–C7": 1.46}, "bader_charge_e": -0.23, "bader_charges_e": {"C1": 0.33, "N5": -0.95, "C7": 0.33}, "work_function_eV": {"clean": 4.91, "with_it": 4.34}, "d_band_centre_of_the_bonded_atoms_when_clean_eV": -0.83, "largest_move_of_a_slab_atom_Å": 0.26, "wavenumbers_cm-1": "1060i 64 93 94 156 161 253 261 330 517 692 746 914 1023 1055 1079 1139 1188 1380 1399 1403 1420 1421 1438 2871 2876 2924 2928 2955 2956", "structure_Å": "C1 0.00 0.00 3.05; H2 -0.47 -0.47 3.93; H3 0.77 0.72 3.40; H4 0.52 -0.78 2.47; N5 -0.99 0.68 2.23; H6 -1.71 -0.33 1.33; C7 -1.96 1.39 3.05; H8 -2.25 0.79 3.93; H9 -1.54 2.35 3.40; H10 -2.87 1.62 2.47; Ru(s) -0.71 1.07 0.22; Ru(s) -2.46 -1.40 0.02"}}, "notes": ["No barrier was sought between the gas and its adsorbed state."], "run_times": ["a search for a fragment's poses with the learned potential PET-MAD (74 atoms): 546 s on 16 vCPUs (Intel Xeon).", "a search for a step's saddles with the learned potential PET-MAD (74 atoms): 503 s on 16 vCPUs (AMD EPYC).", "rev-vdW-DF2 search for a saddle and its ends in our DFT code, with the learned potential PET-MAD choosing the steps, 2 runs (74 atoms): 637 to 703 s each on 16 vCPUs (AMD EPYC, Intel Xeon).", "rev-vdW-DF2 relaxation of a slab in our DFT code (64 atoms): 22 s on 16 vCPUs (AMD EPYC).", "rev-vdW-DF2 single point on a slab in our DFT code, with a search for lower electronic states, 3 runs (64 to 74 atoms): 40 to 566 s each on 16 vCPUs (Intel Xeon).", "r²SCAN+rVV10 single point on a slab in our DFT code, with a search for lower electronic states, 2 runs (64 to 74 atoms): 60 to 94 s each on 16 vCPUs (AMD EPYC).", "optB88-vdW single point on a slab in our DFT code, with a search for lower electronic states, 2 runs (64 to 74 atoms): 26 to 61 s each on 16 vCPUs (AMD EPYC, Intel Xeon).", "RPBE single point on a slab in our DFT code, with a search for lower electronic states, 2 runs (64 to 74 atoms): 22 to 27 s each on 16 vCPUs (AMD EPYC, Intel Xeon).", "searches for saddles and their ends with a learned potential, and not DFT (74 atoms): 17 s on one shared H100.", "rev-vdW-DF2 force constants of an adsorbate by finite differences in our DFT code, 2 runs (74 atoms): 255 to 589 s each on 16 vCPUs (AMD EPYC, Intel Xeon)."]}